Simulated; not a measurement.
{"formula": "VW2Mn5B2", "space_group": "P4/mbm", "property": "plasma frequency and Fermi velocity", "method": {"name": "r²SCAN", "program": "The DFT code and BoltzTraP2 26.3.1", "known_error": "In our tests on 28 metals, its plasma frequencies missed the measured ones by 13% in the median and were mostly too high, most of all in the magnets Fe and FeSn, at 1.7 and 2.6 times the measured."}, "notes": ["BoltzTraP2 interpolated the bands from 255 irreducible k-points. The sums over the Fermi surface are at 300 K, without spin–orbit coupling. The plasma frequency is Drude's, unscreened. All electrons are taken to have one mean free path λ, which isn't calculated. Correlations that make electrons heavier are left out.", "These are the figures of the magnetic order that is given, and can change much with that order.", "The remaining notes are on the crystal's structure and ground state.", "r²SCAN can give a metal moments that are too large, or that the real one lacks, and can choose the wrong order."], "structure": {"cell": {"a": 8.599, "c": 2.905}, "sites": [["V", "2a", 0, 0, 0], ["W", "4g", 0.1763, 0.6763, 0], ["Mn", "2c", 0, 0.5, 0.5], ["Mn", "8j", 0.0675, 0.2143, 0.5], ["B", "4g", 0.3783, 0.8783, 0]], "relaxed_in": "r²SCAN", "starting_structure": "a calculated one from the Alexandria database"}, "values": {"plasma_frequency_eV": 2.51, "rms_fermi_velocity_1e5_m_per_s": 2.35, "resistivity_times_mean_free_path_1e-16_ohm_m2": 21.3, "lowest_plasma_frequency_eV": 1.8, "highest_plasma_frequency_eV": 3.51, "resistivity_times_mean_free_path_along_best_axis_1e-16_ohm_m2": 12.7, "resistivity_times_mean_free_path_along_worst_axis_1e-16_ohm_m2": 32.2, "spin_polarisation_of_current_percent": -5}, "ground_state": {"method": "r²SCAN", "program": "dft", "energy_above_hull_meV_per_atom": 133, "magnetic_order": "ferrimagnetic"}, "notes_on_the_results": {"notes": ["The plasma frequency is 1.80 eV in the ab plane and 3.51 along c, with a root mean square of 2.51.", "The resistivity times λ is 32.2 × 10⁻¹⁶ Ω m² in the ab plane and 12.7 along c, with a harmonic mean of 21.3.", "The mean plasma frequency is 1.73 eV for the majority spin and 1.81 eV for the minority spin, which add in squares. In these sums the two spins have 0.09 and 0.38 states per eV and atom, with root-mean-square velocities of 3.71 and 1.89 × 10⁵ m/s. With one relaxation time, the current's spin polarisation is 5%, in favour of the minority spin."]}, "run_times": {"this_property": ["r²SCAN single point with band energies, 5 runs (20 atoms, 384 k-points, spin-polarised): from 35 s (bands at 51 k-points) to 69 s (bands at 320 k-points) on 16 vCPUs, summing to 4.1 min.", "BoltzTraP2, band interpolation and Boltzmann transport, 3 runs (20 atoms): from 6 s (24 bands, 51 irreducible k-points) to 9 s (23 bands, 255 irreducible k-points) on 4 vCPUs (Intel Xeon), summing to 24 s.", "Together these used 67 vCPU-minutes."]}}